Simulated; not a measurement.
{"formula": "C16H10N4O2", "space_group": "P-1", "property": "spin–orbit splittings at the band edges", "method": {"name": "r²SCAN with spin–orbit coupling", "program": "dft", "known_error": "In our tests on 11 semiconductors with no atom heavier than tellurium, r²SCAN's split-off energies were typically 5% under the measured ones (in Carrier and Wei, arXiv:cond-mat/0403409), while its gaps are usually too narrow, and its spin splittings have had only one test against measurement (Sakano et al., arXiv:1205.3005)."}, "notes": ["The bands, and so the gap, were made self-consistent with spin–orbit coupling, with no atom moved.", "The crystal has an inversion, which with time reversal keeps every level twofold, so no band's spins are split.", "Coordinates of k are in the reciprocal axes of the conventional cell.", "The remaining notes are on the crystal's structure and ground state.", "In a crystal of molecules, the gap in r²SCAN+rVV10 was typically 35 to 45% narrower than by G₀W₀ in our tests."], "structure": {"cell": {"a": 7.29, "b": 7.567, "c": 11.962, "alpha": 75.01, "beta": 83.36, "gamma": 80.7}, "sites": [["C", "2i", 0.0348, 0.4505, 0.1482], ["C", "2i", 0.0421, 0.6945, 0.8711], ["C", "2i", 0.0812, 0.1727, 0.0876], ["C", "2i", 0.1473, 0.2883, 0.4674], ["C", "2i", 0.2101, 0.0987, 0.4679], ["C", "2i", 0.2217, 0.992, 0.3873], ["C", "2i", 0.2265, 0.4646, 0.127], ["C", "2i", 0.2266, 0.3412, 0.7791], ["C", "2i", 0.2459, 0.6347, 0.1532], ["C", "2i", 0.2648, 0.1524, 0.7496], ["C", "2i", 0.2701, 0.0174, 0.5796], ["C", "2i", 0.2733, 0.1823, 0.0678], ["C", "2i", 0.2933, 0.8069, 0.4217], ["C", "2i", 0.3441, 0.8325, 0.6145], ["C", "2i", 0.3484, 0.3274, 0.0873], ["C", "2i", 0.3533, 0.729, 0.5333], ["H", "2i", 0.0276, 0.0561, 0.0729], ["H", "2i", 0.0876, 0.3986, 0.3989], ["H", "2i", 0.1893, 0.7043, 0.855], ["H", "2i", 0.1753, 0.0515, 0.301], ["H", "2i", 0.3018, 0.7197, 0.3617], ["H", "2i", 0.3635, 0.0737, 0.0368], ["H", "2i", 0.3719, 0.6948, 0.1488], ["H", "2i", 0.3934, 0.7723, 0.6996], ["H", "2i", 0.4071, 0.5835, 0.5578], ["H", "2i", 0.4969, 0.334, 0.073], ["O", "2i", 0.3248, 0.0148, 0.8202], ["O", "2i", 0.3525, 0.4278, 0.7797], ["N", "2i", 0.0447, 0.3939, 0.8137], ["N", "2i", 0.0864, 0.7173, 0.1883], ["N", "2i", 0.1646, 0.3234, 0.5668], ["N", "2i", 0.2393, 0.1582, 0.6371]], "relaxed_in": "r²SCAN+rVV10", "starting_structure": "a measured one from the Crystallography Open Database"}, "values": {"r²SCAN_gap_without_the_coupling_eV": 3.23, "r²SCAN_gap_with_the_coupling_eV": 3.23, "valence_top_at": "zone-boundary point k = (0.5, 0.5, 0.5)", "conduction_bottom_at": "near k = (0.17, 0.08, −0.33)", "valence_spin_splitting_meV": 0, "valence_spin_splitting_coefficient_α_eV_Å": 0, "conduction_spin_splitting_meV": 0, "conduction_spin_splitting_coefficient_α_eV_Å": 0}, "ground_state": {"method": "r²SCAN+rVV10", "program": "dft", "energy_above_hull_meV_per_atom": 279, "magnetic_order": "none"}, "notes_on_the_results": {"notes": ["Without the coupling, neither edge is a threefold level that lies clear of the other bands, so no split-off energy is given."]}, "run_times": {"this_property": ["r²SCAN single point, 2 runs (64 atoms): 18 s (18 k-points) and 34 s (75 k-points) on 16 vCPUs (Intel Xeon).", "r²SCAN single point with band energies, 3 runs (64 atoms, 18 k-points): from 14 s (bands at 61 k-points) to 50 s (bands at 96 k-points) on 16 vCPUs, summing to 83 s.", "r²SCAN+SOC single point with band energies (64 atoms, 18 k-points, with a search for the band edges over many further k-points): 49 s on 16 vCPUs (Intel Xeon).", "Together these used 49 vCPU-minutes."]}}